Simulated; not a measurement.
{"formula": "Na4MoO5", "space_group": "P-1", "property": "band gap under pressure", "method": {"name": "r²SCAN, from cells of slightly less and more volume with the shape and atoms relaxed, at 0 K", "program": "dft", "known_error": "In our tests of r²SCAN on nine mostly stiff crystals without moments, the gap's dE/d ln V was on average 1.0 eV from the measured one and its dE/dP 7 meV per GPa, though a soft crystal's error per GPa can be many times that."}, "notes": ["The remaining notes are on the crystal's structure and ground state.", "In a wide-gap oxide of Ti, V, Nb, Ta, Mo or W, the gap in r²SCAN is typically 0 to 15% below the measured edge of absorption, by our tests."], "caution": "Some of these results are doubtful; see the notes after them.", "values": {"gap_slope_with_pressure_meV_per_GPa": 18.4, "gap_slope_with_log_volume_eV": -0.99, "least_direct_gap_slope_with_log_volume_eV": -1.11, "hydrostatic_bulk_modulus_GPa": 54.0}, "structure": {"cell": {"a": 5.617, "b": 9.912, "c": 9.935, "alpha": 113.28, "beta": 96.46, "gamma": 96.24}, "sites": [["Na", "1a", 0, 0, 0], ["Na", "1h", 0.5, 0.5, 0.5], ["Na", "2i", -0.0023, 0.6017, 0.4012], ["Na", "2i", 0.0153, 0.805, 0.1949], ["Na", "2i", 0.2188, 0.5484, 0.9339], ["Na", "2i", 0.2428, 0.946, 0.5375], ["Na", "2i", 0.2635, 0.3558, 0.1576], ["Na", "2i", 0.2817, 0.1521, 0.3589], ["Na", "2i", 0.4916, 0.8967, 0.0895], ["Mo", "2i", 0.2158, 0.785, 0.7523], ["Mo", "2i", 0.4796, 0.2998, 0.7377], ["O", "2i", 0.0608, 0.3555, 0.3499], ["O", "2i", 0.1168, 0.9589, 0.7729], ["O", "2i", 0.1379, 0.7716, 0.9303], ["O", "2i", 0.1933, 0.602, 0.1909], ["O", "2i", 0.1969, 0.1899, 0.5969], ["O", "2i", 0.3355, 0.729, 0.574], ["O", "2i", 0.3771, 0.3222, 0.9094], ["O", "2i", 0.3996, 0.883, 0.3179], ["O", "2i", 0.4048, 0.4672, 0.7119], ["O", "2i", 0.4568, 0.1513, 0.1495]], "relaxed_in": "r²SCAN", "starting_structure": "a measured one from the Crystallography Open Database"}, "ground_state": {"method": "r²SCAN", "program": "dft", "energy_above_hull_meV_per_atom": 0, "band_gap_eV": 3.28, "magnetic_order": "none"}, "notes_on_the_results": {"notes": ["With 2% less and more volume (steps of 0.02 in ln V), and the shape and atoms relaxed, the pressure changes by +1.14 and −1.02 GPa, which is a bulk modulus of 54.0 GPa. Each 1% of volume changes a by 0.31%, b by 0.33% and c by 0.38%, and the angles too.", "The r²SCAN gap changes by +20 meV when squeezed and by −20 meV when stretched, so dE/d ln V is −0.99 eV and dE/dP is 18.4 meV per GPa.", "The least direct gap changes by +23 meV when squeezed and by −22 meV when stretched, so its dE/d ln V is −1.11 eV and its dE/dP is 20.6 meV per GPa.", "A slope of under 1 eV in the volume is within the method's error, so even its sign is unsure."]}, "run_times": {"this_property": ["r²SCAN relaxation in a fixed cell, 9 runs (40 atoms, 96 k-points): from 33 s (3 steps) to 2.6 min (5 steps) on 16 vCPUs, summing to 13 min.", "r²SCAN single point with band energies, 3 runs (40 atoms, 24 k-points): from 12 s (bands at 53 k-points) to 27 s (bands at 84 k-points) on 16 vCPUs, summing to 55 s.", "Together these used 3.8 vCPU-hours."]}}